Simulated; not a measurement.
{"formula": "Cr2F5", "space_group": "C2/c", "property": "electronic permittivity and Born charges", "method": {"name": "HSE06 perturbation theory, with the ions held, on the structure from r²SCAN+U (U = 1 eV on Cr), in its magnetic order", "program": "dft", "known_error": "In our tests of HSE06 on 15 magnetic insulators, beside four in which it gave no value or didn't finish, the electronic permittivity was typically 6% from the measured one, and no crystal's mean error was much over 10%, except in two compounds of Eu, whose values were 20 and 51% too high."}, "notes": ["The indices and the reflectance, at normal incidence, hold well below the gap and above the vibrations, and the polarisability is by Clausius and Mossotti's relation. A single permittivity is a mean over directions, and the single index and the reflectance follow from the mean electronic permittivity. The principal indices are listed lowest first, and the birefringence is their spread.", "Tensors have x along a and y in the plane of a and b, and a Born tensor is that of the atom at its site's listed position, with a row for each direction of the field. An element's sites are numbered in the structure's order.", "The structure's stability wasn't tested in HSE06.", "The remaining notes are on the crystal's structure and ground state.", "In our tests on five chlorides and bromides, the gap in r²SCAN with a U was up to 1.5 eV too narrow. We have tested no fluoride, whose gap may be several eV too narrow.", "r²SCAN+U can choose the wrong magnetic order, or give one to a crystal that really has none."], "caution": "Some of these results are doubtful; see the notes after them.", "structure": {"cell": {"a": 7.809, "b": 7.456, "c": 7.131, "beta": 120.53}, "sites": [["Cr", "4c", 0.25, 0.25, 0], ["Cr", "4d", 0.25, 0.25, 0.5], ["F", "4e", 0, 0.1842, 0.25], ["F", "8f", 0.1326, 0.2232, 0.6787], ["F", "8f", 0.1811, 0.4957, 0.4603]], "relaxed_in": "r²SCAN+U (U = 1 eV on Cr)", "starting_structure": "a measured one from the Crystallography Open Database"}, "values": {"electronic_permittivity": 2.47, "refractive_index": 1.57, "principal_refractive_indices": [1.55, 1.58, 1.585], "birefringence": 0.036, "reflectance_below_the_gap": 0.049, "electronic_polarisability_Å3_per_formula_unit": 7.02, "electronic_permittivity_tensor": [[2.43, 0, -0.05], [0, 2.5, 0], [-0.05, 0, 2.49]], "born_charges_e": [{"site": "Cr1", "mean": 2.3, "tensor": [[1.74, -0.14, -0.09], [-0.32, 2.66, -0.15], [0.03, 0.06, 2.5]]}, {"site": "Cr2", "mean": 3.4, "tensor": [[3.29, 0.17, 0], [-0.26, 3.46, -0.15], [-0.08, 0.16, 3.45]]}, {"site": "F1", "mean": -1.18, "tensor": [[-1.19, 0, -0.78], [0, -0.57, 0], [-0.8, 0, -1.78]]}, {"site": "F2", "mean": -1.13, "tensor": [[-1.35, -0.05, 0.46], [0.01, -0.55, 0.03], [0.45, -0.01, -1.5]]}, {"site": "F3", "mean": -1.13, "tensor": [[-0.58, 0.07, -0.03], [0.05, -2.22, 0.02], [-0.03, 0.04, -0.59]]}]}, "ground_state": {"method": "r²SCAN+U", "program": "dft", "energy_above_hull_meV_per_atom": 10, "magnetic_order": "antiferromagnetic"}, "notes_on_the_results": {"notes": ["Where the gap without exact exchange is narrow or closed, as it is here, HSE06's electronic permittivity can be far off.", "The remaining notes are on the crystal's structure and ground state.", "The lowest calculated mixture of competing phases rests on the fitted energy of Cr, with which that metal's compounds are usually off by 0.1 eV for each of its atoms, and seldom by over 0.3. Alloys and other metal-rich compounds of Cr are left out in r²SCAN+U, and one of them might lower the mixture.", "In rougher runs, whose k-points may differ, another magnetic order has nearly the lowest one's energy, and a gap in r²SCAN+U that is about 0.4 eV wider."]}, "run_times": {"this_property": ["HSE06 single point (28 atoms, 3×3×3 k-mesh, spin-polarised): 5.1 min on 16 vCPUs (AMD EPYC).", "HSE06 DFPT permittivity and Born charges with their ground state (28 atoms, 3×3×3 k-mesh, spin-polarised): 40 min on 32 vCPUs (AMD EPYC).", "Together these used 23 vCPU-hours."]}}